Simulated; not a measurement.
{"formula": "Na3SmTm2Se6", "space_group": "C2/m", "property": "effective masses", "method": {"name": "r²SCAN+rVV10 without spin–orbit coupling or phonons, as the bare bands' conductivity masses, averaged over each edge's carriers at 300 K", "program": "Our DFT code and BoltzTraP2 26.3.1", "known_error": "We have no test with 4f electrons in the core, and in our tests against HSE06 with spin–orbit coupling, r²SCAN's mean masses were 8% off for the electrons of 12 semiconductors and 13% off for the holes of nine, which were mostly too light."}, "notes": ["A carrier's mass is the harmonic mean over directions.", "The distance to the next band is the least at one k-point, among the states within 0.1 eV of the edge.", "Real 4f levels, which are left out, can lie within the gap, and then take the place of a band edge.", "Coordinates of k are in the reciprocal axes of the conventional cell.", "The remaining notes are on the crystal's structure and ground state.", "Sm and Tm are calculated as trivalent, with their 4f electrons held in the core, so those moments and levels are left out. Their PAW files are pslibrary's, regenerated with an added f projector that was set by agreement with VASP.", "Sm's empty 4f level may really lie below the conduction band, and narrow the gap. Tm's empty 4f level may really lie below the conduction band, and narrow the gap.", "The gap in r²SCAN+rVV10 is usually too narrow, unless a real 4f level lies inside it."], "caution": "Some of these results are doubtful; see the notes after them.", "values": {"electron_mass_mₑ": 0.5, "electron_masses_by_direction_mₑ": {"along a": 0.44, "along b": 0.44, "normal to the ab plane": 0.67}, "electron_density_of_states_mass_mₑ": 1.3, "effective_density_of_conduction_states_at_300_K_per_cm3": 3.8e+19, "conduction_bottom_at": "zone-boundary point k = (0.5, 0.5, −0.5)", "distance_to_the_next_conduction_band_eV": 0.47, "hole_mass_mₑ": 0.76, "hole_masses_by_direction_mₑ": {"along a": 0.55, "along b": 0.55, "normal to the ab plane": 2.8}, "hole_density_of_states_mass_mₑ": 1.5, "effective_density_of_valence_states_at_300_K_per_cm3": 4.4e+19, "valence_top_at": "Γ", "distance_to_the_next_valence_band_eV": 0.0}, "structure": {"cell": {"a": 7.098, "b": 12.291, "c": 7.261, "beta": 109.05}, "sites": [["Na", "2a", 0, 0, 0], ["Na", "4g", 0, 0.335, 0], ["Sm", "2d", 0, 0.5, 0.5], ["Tm", "4h", 0, 0.1669, 0.5], ["Se", "4i", 0.2357, 0, 0.7323], ["Se", "8j", 0.2484, 0.3291, 0.732]], "relaxed_in": "r²SCAN+rVV10", "starting_structure": "a calculated one from the Alexandria database"}, "ground_state": {"method": "r²SCAN+rVV10", "program": "our DFT code", "energy_above_hull_meV_per_atom": 3, "magnetic_order_without_4f_moments": "none"}, "notes_on_the_results": {"notes": ["Two bands meet at the valence top, to within 5 meV.", "HSE06 puts the conduction bottom at zone-boundary point k = (0, 1, 0), so the electrons' masses may differ from these."]}, "run_times": {"this_property": ["Our DFT code, r²SCAN+rVV10 single point with band energies, 6 runs (12 atoms, 32 k-points): from 7 s (bands at 113 k-points) to 36 s (bands at 289 k-points) on 16 vCPUs, summing to 1.8 min.", "BoltzTraP2, band interpolation and Boltzmann transport (12 atoms, 5 bands, 679 irreducible k-points): 39 s on 4 vCPUs (Intel Xeon).", "Together these used 31 vCPU-minutes."]}}